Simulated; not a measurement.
{"formula": "HgCrO4", "space_group": "Cmcm", "property": "lattice thermal conductivity", "of": {"temperature_K": 600}, "method": {"name": "the phonons' Boltzmann equation with three-phonon, four-phonon and isotope scattering, and wave-like tunnelling between branches, on forces from r²SCAN", "program": "The DFT code, phono3py 4.13 and FourPhonon 1.3, with our own scripts for the force constants", "known_error": "In our tests near 300 K, some in PBEsol, crystals that were too anharmonic for this method or had imaginary modes came out at 0.3 to 4 times the measured value."}, "notes": ["The crystal is taken as perfectly ordered, and any mixing of its elements on one kind of site, as in a solid solution, would usually lower the conductivity, and greatly if their masses differ widely.", "Wavevectors q are in the reciprocal axes of the conventional cell. After ≡ comes the shortest equivalent one.", "The values leave out spin–orbit coupling.", "The remaining notes are on the crystal's structure and ground state.", "The gap in r²SCAN is typically 20 to 30% too narrow, by our tests."], "caution": "Some of these results are doubtful; see the notes after them.", "structure": {"cell": {"a": 5.734, "b": 8.803, "c": 7.135}, "sites": [["Hg", "4a", 0, 0, 0], ["Cr", "4c", 0, 0.3624, 0.25], ["O", "8f", 0, 0.2583, 0.0637], ["O", "8g", 0.2403, 0.4716, 0.25]], "relaxed_in": "r²SCAN", "starting_structure": "a calculated one from the Materials Project"}, "values": {"conductivity_W_per_m_K": null}, "ground_state": {"method": "r²SCAN", "program": "dft", "energy_above_hull_meV_per_atom": 0, "magnetic_order": "none"}, "notes_on_the_results": {"notes": ["The conductivity isn't settled, since at 600 K the calculated widths of its phonons are on average 18.4% of their frequencies, counting none as over 100%, and we trust this perturbation theory only up to 8%. Without four-phonon scattering, whose calculated rates are unsure once they are so high, the mean width would be 9.5%. The fitted force constants give no imaginary phonon.", "The solution itself came to 1.01 W/(m K), as a mean over directions. That and the figures below may be far off, and count as no values. In our tests, crystals that were too anharmonic mostly came out at 0.4 to 0.9 times their measured conductivities, but CuI at 4 times. The force constants were fitted to the forces in 118 randomly displaced supercells, with Born charges found by perturbation theory with r²SCAN.", "By direction, the solution came to 1.26 W/(m K) along a, 0.87 along b and 0.89 along c.", "The heat capacity is 2.51 MJ/(m³ K). In displacements as large as classical thermal motion's, the cubic forces are 21% of the harmonic ones. The strongest bonds set that figure, which says little of a loosely held atom. Over all the modes, most of which carry little heat, the phonons' widths are on average 18.4% of their frequencies, and would be 9.5% without four-phonon scattering. Four-phonon collisions make 44% of the scattering of those that carry the heat.", "Half of the heat is carried by phonons below 53 cm⁻¹, and nine tenths below 418, in a spectrum that reaches 989 and whose widest gap runs from 443 to 735. Half is carried by free paths of over 1.1 nm, in modes that hold 4.8% of the heat capacity. Half is carried by phonons that are faster than 1.6 km/s, and half by those that live longer than 0.77 ps. These medians follow whichever modes still carry the heat, so more scattering can raise them.", "By frequency, in steps of 100 cm⁻¹ from zero, the shares of the heat are 66, 14, 3, 6, 2, 0, 0, 4 and 4%, with 2% above 900. By branch, counted from the lowest at each wavevector, the first 6 carry 11, 22, 17, 3, 8 and 3%, and the other 30 together 37%.", "These are the 8 modes with the largest shares of the heat on this mesh of 630 wavevectors, each with its number of equivalent wavevectors, its frequency, speed and lifetime, and their joint share: branch 3 at q = (1/9, 1/5, 0), ×4, 36 cm⁻¹, 3.9 km/s, 2.7 ps, 2.3%; branch 3 at q = (0, 1/5, 0), ×2, 21 cm⁻¹, 2.7 km/s, 7.3 ps, 1.9%; branch 2 at q = (1/9, 0, 0), ×2, 10 cm⁻¹, 1.5 km/s, 25 ps, 1.6%; branch 3 at q = (1/9, 0, 0), ×2, 29 cm⁻¹, 4.4 km/s, 2.9 ps, 1.6%; branch 3 at q = (0, 0, 1/7), ×2, 23 cm⁻¹, 3.3 km/s, 4.6 ps, 1.4%; branch 2 at q = (1/9, 1/5, 1/7), ×8, 20 cm⁻¹, 1.6 km/s, 6.1 ps, 1.4%; branch 3 at q = (0, 1/5, 1/7), ×4, 30 cm⁻¹, 2.8 km/s, 2.8 ps, 1.2%; branch 2 at q = (1/9, 0, 1/7), ×4, 16 cm⁻¹, 1.7 km/s, 7.9 ps, 1.2%. The modes nearest Γ also stand for the longer waves that the mesh misses, so their shares, and those of the lowest frequencies, depend on the mesh. The four-phonon rates are sampled at random, so the lifetime and share of a mode that is scattered mostly that way can be far off.", "It would be 41% higher without four-phonon scattering, the same with one isotope of each element, and the same by relaxation times. Tunnelling between modes gives 57% of it, or 0.57 W/(m K), which is left out of the shares of the heat above. Our own correction for the longest sound waves, which phono3py's mesh samples poorly, gives 3% of the conductivity. In grains of 100 nm, whose walls scatter every phonon, it is 0.99 W/(m K), or 98% as much. That includes 0.57 W/(m K) of tunnelling, which was calculated again with the walls' scattering added to the modes' widths. Of the heat in those grains, tunnelling aside, half is carried below 56 cm⁻¹ and nine tenths below 423, and the lowest three branches carry 48%. With tunnelling, the conductivity within such a grain is 1.24 W/(m K) along a, 0.85 along b and 0.87 along c. Tunnelling isn't calculated again for the mean values without four-phonon scattering and with one isotope of each element, but is held at 0.57 W/(m K).", "By the fitted force constants, the lowest optical mode at Γ is 50 cm⁻¹, moving the atoms mostly along a, with 95% of its kinetic energy on Hg; and the lowest mode of the waves that double the cell, at the zone-boundary point q = (1, 0, 0) ≡ (0, 1, 0), is 29 cm⁻¹, with 86% of its kinetic energy on Hg. Under 40 cm⁻¹ the fit can be off by tens of cm⁻¹, and can hide a weak instability. A mode can be low because its atoms are heavy, so these shares needn't show which atom is held most loosely.", "At 600 K its phonons are strongly damped. Heat then also shifts their frequencies, which is left out, and can change the value by a third or more.", "A separate calculation of its harmonic spectrum, by frozen waves, found no imaginary mode at its own wavevectors."]}, "run_times": {"this_property": ["Drawing of randomly displaced supercells: 3 s on 4 vCPUs (AMD EPYC).", "r²SCAN single point, 102 runs: from 6 s (48 atoms, 2×2×2 k-mesh) to 24 s (60 atoms, 18 k-points) on 16 vCPUs (AMD EPYC), summing to 21 min.", "r²SCAN single point, 20 runs (36 atoms): from 15 s (2×2×2 k-mesh) to 25 s (12 k-points) on 4 vCPUs (AMD EPYC), summing to 7.3 min.", "r²SCAN DFPT permittivity and Born charges with their ground state (12 atoms, 96 k-points, further k-points of its own for the field's response): 19 s on 16 vCPUs (AMD EPYC).", "phono3py and FourPhonon, phonon Boltzmann transport with three-phonon scattering and randomly sampled four-phonon processes, after a fit of force constants to given forces (12 atoms, 630 three-phonon q-points): 3.8 min on 16 vCPUs (AMD EPYC).", "Together these used 7.2 vCPU-hours."]}}